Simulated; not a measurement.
{"formula": "ZrTiFe2", "space_group": "P4/mmm", "property": "relaxed structure and formation energy", "method": {"name": "r²SCAN", "program": "dft", "known_error": "On magnetic metals in our tests, it missed measured formation enthalpies by 0.08 eV per atom and volumes by 2% on average. Its competing phases and elements may have used any of our builds. Put on one zero, their energies agreed within 0.13 meV per atom in nine of ten, but about one magnetic run in fifty ended in another state."}, "notes": ["A learned potential took the relaxation's first steps, and DFT finished it. No distortion of lower symmetry was looked for, except any that an order of spins or orbitals brings, so the crystal may be unstable against one.", "The hull is built from a list of measured and predicted phases of these elements, in the same method. Most of those were relaxed by a learned potential and then loosely by DFT, which in a few left the potential's cell as it was.", "In our tests the cohesive energies of 22 transition metals missed by 0.4 eV per atom on average, and a compound carries its elements' errors in proportion.", "The states at the Fermi level are averaged over about 0.1 eV.", "Our list of phases has no other structure of this formula, so none was compared.", "r²SCAN puts the magnetic metals Cr, Fe and Co too low in energy beside many of their compounds, so one that has been made can seem unstable, most of all where that element is among its competing phases. In our tests, the formation energies of CoSb, Co₂P, Zr₂Co, HfCo₂, FeGe, FeSi and Cr₃Si lay about 0.1 to 0.2 eV per atom above measured ones, but those of Pt's alloys with Cr or Fe (CrPt₃, FePt, FePt₃ and Fe₃Pt) lay about as far below.", "r²SCAN can give a metal moments that are too large, or that the real one lacks, and can choose the wrong order."], "values": {"formation_energy_eV_per_atom": -0.071, "energy_above_hull_meV_per_atom": 118, "cohesive_energy_eV_per_atom": 5.0, "band_gap_eV": 0.0, "states_at_fermi_level_per_eV_per_atom": 0.69, "unenhanced_sommerfeld_coefficient_mJ_per_K2_per_mol_of_atoms": 1.63, "density_g_per_cm3": 6.86, "volume_Å3_per_atom": 15.18, "magnetic_order": "ferrimagnetic", "kind_of_order_is_decided_in_this_method": true, "net_moment_μB_per_formula_unit": 1.37, "dimensions_of_bonding": 3, "is_polar": false, "nearest_neighbours_Å": {"Ti–Fe": 2.7, "Zr–Fe": 2.7}, "neighbours": {"Zr": "8 Fe at 2.70 Å, 4 Ti at 3.12 Å and 2 Zr at 3.13 Å", "Ti": "8 Fe at 2.70 Å, 4 Zr at 3.12 Å and 2 Ti at 3.13 Å", "Fe": "4 Zr at 2.70 Å, 4 Ti at 2.70 Å and 6 Fe (4 at 3.12 and 2 at 3.13 Å)"}, "lowest_mixture_of_other_formulas": [{"formula": "TiFe", "space_group": "Pm-3m", "share_of_atoms": 0.5, "formation_energy_eV_per_atom": -0.228, "structure_is_from": "the Materials Project"}, {"formula": "ZrFe2", "space_group": "Fd-3m", "share_of_atoms": 0.375, "formation_energy_eV_per_atom": -0.199, "structure_is_from": "the Materials Project"}, {"formula": "Zr", "share_of_atoms": 0.125}], "energy_above_that_mixture_meV_per_atom": 118}, "structure": {"cell": {"a": 4.407, "c": 3.127}, "sites": [["Zr", "1a", 0, 0, 0], ["Ti", "1c", 0.5, 0.5, 0], ["Fe", "2e", 0, 0.5, 0.5]], "relaxed_in": "r²SCAN", "before_relaxation": {"source": "a calculated one from the Alexandria database", "space_group": "P4/mmm", "cell": {"a": 4.341, "c": 3.072}, "sites": [["Zr", "1a", 0, 0, 0], ["Ti", "1c", 0.5, 0.5, 0], ["Fe", "2e", 0, 0.5, 0.5]]}}, "notes_on_the_results": {"notes": ["The formation energy is relative to ω-Zr (lower in r²SCAN than its usual form), ω-Ti (lower in r²SCAN than its usual form) and ferromagnetic bcc Fe."]}, "run_times": {"relaxation_and_ground_state": ["The learned potential PET-OMat, first guess at the structure, which DFT may not use (4 atoms): 15 s on 4 vCPUs (Intel Xeon).", "r²SCAN single point, 3 runs (4 atoms, spin-polarised): from 12 s (144 k-points) to 36 s (512 k-points, light settings) on 4 vCPUs (Intel Xeon), summing to 70 s.", "r²SCAN relaxation, 2 runs (4 atoms): 12 s (588 k-points, 6 steps) and 29 s (648 k-points, spin-polarised, 8 steps) on 4 vCPUs (Intel Xeon).", "r²SCAN relaxation, 6 runs: from 11 s (4 atoms, 3,388 k-points, spin-polarised, 6 steps) to 65 s (8 atoms, 1,792 k-points, spin-polarised, 4 steps) on 16 vCPUs, summing to 2.5 min.", "r²SCAN single point, 15 runs (light settings): from 6 s (4 atoms, 504 k-points) to 49 s (8 atoms, 256 k-points, spin-polarised) on 4 vCPUs (Intel Xeon), summing to 4.4 min.", "r²SCAN single point (8 atoms, 1,792 k-points, spin-polarised): 19 s on 16 vCPUs (AMD EPYC).", "r²SCAN single point with band energies (4 atoms, 3,584 k-points, bands at 328 k-points, spin-polarised): 7 s on 16 vCPUs (AMD EPYC).", "Together these used 72 vCPU-minutes."]}}